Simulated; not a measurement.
{"formula": "CsGaS2", "space_group": "C2/c", "property": "Bader charges", "method": {"name": "r²SCAN+rVV10, with Bader's analysis of the density", "program": "our DFT code", "known_error": "In our tests on over 100 crystals, our DFT code's and VASP's mean charges of an element differed by 0.01 e in the median, and by about 0.3 e at most, in perchlorates, where our DFT code's match a calculation with all the electrons."}, "notes": ["A Bader charge is not an oxidation state: in a salt it's usually smaller, and in an alloy it also counts how the atoms share the space.", "Our own script averages the atoms' charges, and gives any maximum of the density on a bond between two like atoms of a non-metal or metalloid to those atoms.", "The remaining notes are on the crystal's structure and ground state.", "A real form can lie above another if it is made at high pressure or temperature. DFT can also misrank two forms, as r²SCAN puts rutile above anatase, and hcp Co above bcc.", "The gap in r²SCAN+rVV10 is typically 20 to 30% too narrow, by our tests."], "values": {"mean_charges_e": {"Cs": 0.84, "Ga": 1.29, "S": -1.06}, "mean_basin_volumes_Å3": {"Cs": 38.6, "Ga": 12.2, "S": 34.8}}, "structure": {"cell": {"a": 7.338, "b": 12.148, "c": 5.9, "beta": 113.45}, "sites": [["Cs", "4e", 0, 0.1443, 0.25], ["Ga", "4e", 0, 0.5033, 0.25], ["S", "8f", 0.1829, 0.3983, 0.0956]], "relaxed_in": "r²SCAN+rVV10", "starting_structure": "a measured one from the Crystallography Open Database"}, "ground_state": {"method": "r²SCAN+rVV10", "program": "our DFT code", "energy_above_hull_meV_per_atom": 26, "magnetic_order": "none"}, "notes_on_the_results": {"notes": ["The remaining notes are on the crystal's structure and ground state.", "The crystal lies 26 meV per atom above another structure of this formula, one from OQMD in space group C2/c too but with its atoms arranged differently."]}, "run_times": {"this_property": ["Our DFT code, r²SCAN+rVV10 single point with Bader charges (8 atoms, 160 k-points): 25 s on 4 vCPUs (AMD EPYC)."]}}